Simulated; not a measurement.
{"formula": "MoO3", "space_group": "Pna2_1", "property": "point defect", "of": {"defect": "O vacancy", "site": ["O", "4a", 0.1987, 0.2867, 0.4594]}, "method": {"name": "HSE06 supercell at one k-point, with the atoms held where r²SCAN left them after a search in PBEsol, and corrected for its size", "program": "VASP 6.6.1, with our DFT code for the band gap and the permittivities, and pydefect 0.10.1 for the correction", "known_error": "Seven anion vacancies' levels were 0.5 eV from measured ones on average."}, "notes": ["In such a compound of Mo, HSE06's gap may be too wide as well as too narrow, and the levels' depths err with it.", "The remaining notes are on the crystal's structure and ground state.", "The gap in r²SCAN is typically 20 to 30% too narrow, by our tests."], "caution": "Some of these results are doubtful; see the notes after them.", "structure": {"cell": {"a": 5.587, "b": 5.423, "c": 7.163}, "sites": [["Mo", "4a", 0.0834, 0.006, 0], ["O", "4a", 0.0083, 0.9309, 0.2479], ["O", "4a", 0.1987, 0.2867, 0.4594], ["O", "4a", 0.2488, 0.271, 0.0362]], "relaxed_in": "r²SCAN", "starting_structure": "a calculated one from the Materials Project"}, "values": {"host_band_gap_eV": 3.08, "stable_charges": [2, 1, 0], "further_charges_may_be_stable": true, "transition_levels": [{"charges": "+2/+1", "above_valence_band_eV": 2.63, "below_conduction_band_eV": 0.45}, {"charges": "+1/0", "above_valence_band_eV": null, "below_conduction_band_eV": null}]}, "ground_state": {"method": "r²SCAN", "program": "our DFT code", "energy_above_hull_meV_per_atom": 0, "magnetic_order": "none"}, "notes_on_the_results": {"notes": ["Charges from +2 to 0 were calculated, in a supercell of 64 atoms whose images lie 10.6 Å apart. There, at one mean-value k-point, away from Γ, VASP relaxed six defect structures with PBEsol, and then, with r²SCAN, the best at each charge that the defect held. A relaxation stops, often at its first step in the second functional, once it is predicted to gain under 4 meV more in the first or 8 meV in the second, and that gain is counted. One that runs out of steps may have up to 50 meV left. The size correction (after Kumagai and Oba) uses a static permittivity of 10 to 125 by axis. Of three sites it is on the one that is lowest at a charge of +2, by 0.00 and 1.03 eV in PBEsol. Its other charges were started only there, and on another site its levels may differ.", "VASP then ran HSE06 on three of the defect's structures and on the perfect cell, with the atoms held. Those are the states that were stable in r²SCAN or might become so, and the hybrid hasn't tested any other charge. The valence-band top is the perfect cell's highest level, moved by r²SCAN's step from its k-point to the true top, and the gap of 3.1 eV is HSE06's by our DFT code.", "As the Fermi level rises through the gap, the defect's charge goes from +2 to +1, then 0. (+2/+1) lies 2.63 eV above the valence-band top and 0.45 eV below the conduction-band bottom. (+1/0) isn't settled: at a charge of 0, a further electron may well be held like the one before it, but this method can't show by how much. It isn't known whether the defect can turn negative.", "Counting from the valence-band top, the study from r²SCAN's energies, in the same gap, has (+2/+1) at 2.43 eV; (+1/0) not settled. That study's energy at a charge of +1 isn't plain r²SCAN's, whose self-interaction tends to spread a carrier. The trapped electron's energy is taken from its orbital, as calculated in the same structure without that carrier. Not all of that study's levels are settled.", "At a charge of +2, its nearest Mo (at first 1.73 Å away) moves about 0.65 Å outwards. At a charge of +1, with one unpaired electron and 50% of the atoms' spin on one Mo, its nearest Mo (at first 1.73 Å away) moves about 0.6 Å outwards.", "At a charge of +1, HSE06 leaves a force of 1.7 eV/Å, net of any in the perfect cell, on an atom, so that state might gain up to some tenths of an eV by relaxing. With self-interaction taken out, the study in r²SCAN traps an electron 0.65 eV from the conduction-band bottom, at a charge of +1. Methods can differ by half an eV or more on such a carrier, even on one structure.", "The remaining notes are on the crystal's structure and ground state.", "The crystal's relaxation began in space group Pc with 16 atoms in the primitive cell, and ended within 0.03 Å of the higher symmetry of space group Pna2_1."]}, "run_times": {"this_property": ["Our DFT code, r²SCAN single point (16 atoms, 48 k-points): 7 s on 4 vCPUs (AMD EPYC).", "Our DFT code, HSE06 single point with band energies (16 atoms, 54 k-points, bands at 3 k-points): 83 s on 16 vCPUs (AMD EPYC).", "Our DFT code, r²SCAN single point with band energies (16 atoms, 96 k-points, bands at 4 k-points): 16 s on 4 vCPUs (AMD EPYC).", "Our DFT code, r²SCAN DFPT Γ-point phonons, permittivity and Born charges with their ground state (16 atoms, 72 k-points, further k-points of its own for the field's response): 53 s on 16 vCPUs (AMD EPYC).", "Our DFT code, r²SCAN DFPT Γ-point phonons with their ground state (16 atoms, 280 k-points): 2.0 min on 16 vCPUs (AMD EPYC).", "pydefect, finite-size charge corrections, 13 runs: 2 to 4 s each on 4 vCPUs (AMD EPYC), summing to 38 s.", "Its runs, timed or not, include those on the perfect crystal, and the semilocal search for the defect's structures."]}}